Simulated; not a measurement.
{"formula": "Sc2Ni5As3", "space_group": "Cmc2_1", "property": "electric field gradients and quadrupole couplings", "method": {"name": "r²SCAN", "program": "our DFT code", "known_error": "In our tests on 74 crystals, 83 quadrupole couplings of various elements lay typically 10% from the measured ones, and within 25% four times in five, though small ones can be far off."}, "notes": ["The gradients are for atoms at rest. Vzz is the tensor's principal value of largest size. A coupling is the size of eQVzz/h, for the isotope's tabulated quadrupole moment Q (Stone, IAEA, INDC(NDS)-0833, 2021). A site's number counts its element's sites in the structure's order."], "caution": "Some of these results are doubtful; see the notes after them.", "structure": {"cell": {"a": 3.918, "b": 22.28, "c": 6.336}, "sites": [["Sc", "4a", 0, 0.0178, 0], ["Sc", "4a", 0, 0.3249, 0.0134], ["Ni", "4a", 0, 0.1064, 0.3213], ["Ni", "4a", 0, 0.2064, 0.8565], ["Ni", "4a", 0, 0.2181, 0.2539], ["Ni", "4a", 0, 0.3768, 0.5126], ["Ni", "4a", 0, 0.4464, 0.1817], ["As", "4a", 0, 0.1094, 0.7163], ["As", "4a", 0, 0.2722, 0.5597], ["As", "4a", 0, 0.4505, 0.7902]], "relaxed_in": "r²SCAN", "starting_structure": "a calculated one from the Alexandria database"}, "values": {"sites": {"Sc1": {"Vzz_1e21_V_per_m2": -0.46, "asymmetry": 0.49, "isotope": "45Sc", "quadrupole_coupling_size_MHz": 2.43, "highest_NQR_line_MHz": 0.509}, "Sc2": {"Vzz_1e21_V_per_m2": 1.98, "asymmetry": 0.51, "isotope": "45Sc", "quadrupole_coupling_size_MHz": 10.5, "highest_NQR_line_MHz": 2.19}, "Ni1": {"Vzz_1e21_V_per_m2": 1.9, "asymmetry": 0.31, "isotope": "61Ni", "quadrupole_coupling_size_MHz": 7.44, "highest_NQR_line_MHz": 3.78}, "Ni2": {"Vzz_1e21_V_per_m2": -2.12, "asymmetry": 0.01, "isotope": "61Ni", "quadrupole_coupling_size_MHz": 8.31, "highest_NQR_line_MHz": 4.16}, "Ni3": {"Vzz_1e21_V_per_m2": -2.06, "asymmetry": 0.64, "isotope": "61Ni", "quadrupole_coupling_size_MHz": 8.09, "highest_NQR_line_MHz": 4.31}, "Ni4": {"Vzz_1e21_V_per_m2": -1.51, "asymmetry": 0.36, "isotope": "61Ni", "quadrupole_coupling_size_MHz": 5.9, "highest_NQR_line_MHz": 3.01}, "Ni5": {"Vzz_1e21_V_per_m2": 2.09, "asymmetry": 0.17, "isotope": "61Ni", "quadrupole_coupling_size_MHz": 8.18, "highest_NQR_line_MHz": 4.11}, "As1": {"Vzz_1e21_V_per_m2": 9.43, "asymmetry": 0.7, "Vzz_axis": "at 75° to its shortest bond (to Ni)", "isotope": "75As", "quadrupole_coupling_size_MHz": 70.9, "highest_NQR_line_MHz": 38.3}, "As2": {"Vzz_1e21_V_per_m2": -2.56, "asymmetry": 0.6, "Vzz_axis": "along a", "isotope": "75As", "quadrupole_coupling_size_MHz": 19.2, "highest_NQR_line_MHz": 10.2}, "As3": {"Vzz_1e21_V_per_m2": -5.35, "asymmetry": 0.85, "Vzz_axis": "along a", "isotope": "75As", "quadrupole_coupling_size_MHz": 40.2, "highest_NQR_line_MHz": 22.4}}}, "ground_state": {"method": "r²SCAN", "program": "our DFT code", "energy_above_hull_meV_per_atom": 79, "magnetic_order": "none"}, "notes_on_the_results": {"notes": ["By Löwdin's projections, As1's p orbital along the axis of Vzz holds 1.29 electrons, and the two across it 1.37 each on average; As2's p orbital along the axis of Vzz holds 1.35 electrons, and the two across it 1.32 each on average; As3's p orbital along the axis of Vzz holds 1.38 electrons, and the two across it 1.34 each on average. These counts move charge from anions to cations, so they compare only between sites with like neighbours, and to about 0.03 electron. In our tests an imbalance of under 0.2 electron followed the gradient poorly.", "The gradient at Ni1, Ni2, Ni3, Ni4 and Ni5 is less sure than the known error says. In our repeats of gradients over 0.3 × 10²¹ V/m² that passed our other checks, our DFT code's and VASP's sizes differed by over a quarter at 17 of 48 sites of Ni and 12 of 44 of Ir, against 4% of all others.", "At Sc1, Sc2, Ni1, Ni2, Ni3, Ni4 and Ni5, a coarser mesh of k-points may change the gradient by up to a quarter, or by 0.04 × 10²¹ V/m² where it is small.", "Where the asymmetry is near 1, Vzz's sign and axis say little."]}, "run_times": {"this_property": ["Our DFT code, r²SCAN single point with electric field gradients, 2 runs (20 atoms): 1.9 min (360 k-points) and 3.2 min (800 k-points) on 16 vCPUs (Intel Xeon).", "Our DFT code, r²SCAN single point (20 atoms, 360 k-points): 5.8 min on 16 vCPUs (Intel Xeon).", "Together these used 2.9 vCPU-hours."]}}